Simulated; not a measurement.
{"formula": "PdSe", "space_group": "P4_2/m", "property": "plasma frequency and Fermi velocity", "method": {"name": "r²SCAN", "program": "The DFT code and BoltzTraP2 26.3.1", "known_error": "In our tests on 28 metals, its plasma frequencies missed the measured ones by 13% in the median and were mostly too high, most of all in the magnets Fe and FeSn, at 1.7 and 2.6 times the measured."}, "notes": ["BoltzTraP2 interpolated the bands from 255 irreducible k-points. The sums over the Fermi surface are at 300 K, without spin–orbit coupling. The plasma frequency is Drude's, unscreened. All electrons are taken to have one mean free path λ, which isn't calculated. Correlations that make electrons heavier are left out."], "caution": "Some of these results are doubtful; see the notes after them.", "values": {"plasma_frequency_eV": 0.52, "rms_fermi_velocity_1e5_m_per_s": 2.07, "resistivity_times_mean_free_path_1e-16_ohm_m2": 458, "lowest_plasma_frequency_eV": 0.51, "highest_plasma_frequency_eV": 0.53, "resistivity_times_mean_free_path_along_best_axis_1e-16_ohm_m2": 412, "resistivity_times_mean_free_path_along_worst_axis_1e-16_ohm_m2": 485}, "structure": {"cell": {"a": 6.789, "c": 6.96}, "sites": [["Pd", "2c", 0, 0.5, 0], ["Pd", "2e", 0, 0, 0.25], ["Pd", "4j", 0.4684, 0.26, 0], ["Se", "8k", 0.1934, 0.3077, 0.229]], "relaxed_in": "r²SCAN", "starting_structure": "a calculated one from the Materials Project"}, "ground_state": {"method": "r²SCAN", "program": "dft", "energy_above_hull_meV_per_atom": 0, "magnetic_order": "none"}, "notes_on_the_results": {"notes": ["The plasma frequency is 0.51 eV in the ab plane and 0.53 along c, with a root mean square of 0.52.", "The resistivity times λ is 485 × 10⁻¹⁶ Ω m² in the ab plane and 412 along c, with a harmonic mean of 458.", "In this method it has few carriers, whose number rests on a slight overlap of the bands, so these figures are only rough.", "The remaining notes are on the crystal's structure and ground state.", "The ground state's bands, in r²SCAN, touch or overlap only slightly, and that functional can close a real gap."]}, "run_times": {"this_property": ["r²SCAN single point with band energies, 5 runs (16 atoms, 128 k-points): from 10 s (bands at 42 k-points) to 56 s (bands at 320 k-points) on 16 vCPUs (AMD EPYC), summing to 2.8 min.", "BoltzTraP2, band interpolation and Boltzmann transport, 3 runs (16 atoms): from 2 s (6 bands, 42 irreducible k-points) to 3 s (5 bands, 255 irreducible k-points) on 4 vCPUs (AMD EPYC), summing to 7 s.", "Together these used 46 vCPU-minutes."]}}